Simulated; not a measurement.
{"formula": "WB3", "space_group": "R-3m", "property": "relaxed structure and formation energy", "method": {"name": "r²SCAN", "program": "our DFT code", "known_error": "On alloys and other crystals with few anions or none in our tests, it missed measured formation enthalpies by 0.05 eV per atom and volumes by 1.5% on average. Its competing phases and elements may have used one too. Put on one zero, their energies agreed within 0.13 meV per atom in nine of ten, but about one magnetic run in fifty ended in another state."}, "notes": ["A learned potential took the relaxation's first steps, and DFT finished it. No distortion of lower symmetry was looked for, except any that an order of spins or orbitals brings, so the crystal may be unstable against one.", "The values with spin–orbit coupling rest on a further run, with no atom moved. All the others leave it out. In our tests on six compounds, our DFT code and VASP differed by 0.01 eV per atom on average in the coupling's effect on the formation energy.", "The hull is built from a list of measured and predicted phases of these elements, in the same method. Most of those were relaxed by a learned potential and then loosely by DFT, which in a few left the potential's cell as it was.", "In our tests the cohesive energies of 22 transition metals missed by 0.4 eV per atom on average, and a compound carries its elements' errors in proportion.", "The states at the Fermi level are averaged over about 0.1 eV.", "The formation energy is relative to bcc W and α-rhombohedral B.", "Our list of phases has no other structure of this formula, so none was compared."], "values": {"formation_energy_eV_per_atom": -0.313, "energy_above_hull_meV_per_atom": 0, "cohesive_energy_eV_per_atom": 6.95, "band_gap_eV": 0.0, "states_at_fermi_level_per_eV_per_atom": 0.09, "unenhanced_sommerfeld_coefficient_mJ_per_K2_per_mol_of_atoms": 0.21, "density_g_per_cm3": 9.82, "volume_Å3_per_atom": 9.14, "magnetic_order": "none", "formation_energy_with_spin_orbit_eV_per_atom": -0.297, "band_gap_with_spin_orbit_eV": 0.0, "states_at_fermi_level_with_spin_orbit_per_eV_per_atom": 0.08, "dimensions_of_bonding": 3, "is_polar": false, "nearest_neighbours_Å": {"B–B": 1.71, "W–B": 2.33}, "neighbours": {"W": "12 B (6 at 2.33 and 6 at 2.34 Å) and 4 W (3 at 3.00 and 1 at 3.11 Å)", "B": "3 B (1 at 1.71 and 2 at 1.74 Å) and 4 W (2 at 2.33 and 2 at 2.34 Å)"}, "lowest_mixture_of_other_formulas": [{"formula": "WB4", "space_group": "P6_3/mmc", "share_of_atoms": 0.625, "formation_energy_eV_per_atom": -0.242, "structure_is_from": "OQMD"}, {"formula": "WB2", "space_group": "P6_3/mmc", "share_of_atoms": 0.375, "formation_energy_eV_per_atom": -0.367, "structure_is_from": "our own calculations"}], "energy_above_that_mixture_meV_per_atom": -23}, "structure": {"cell": {"a": 5.197, "c": 9.378}, "sites": [["W", "6c", 0, 0, 0.166], ["B", "18f", 0.3351, 0, 0]], "relaxed_in": "r²SCAN", "before_relaxation": {"source": "a calculated one from the Open Quantum Materials Database", "space_group": "R-3m", "cell": {"a": 5.211, "c": 9.416}, "sites": [["W", "6c", 0, 0, 0.1663], ["B", "18f", 0.3351, 0, 0]]}}, "notes_on_the_results": {"notes": ["The relaxed crystal is itself among the listed phases, one built by analogy with a form of MoB₃.", "No moments survive from a start with parallel spins.", "Its electrons could fill whole bands, but these overlap the next by at least 1.17 eV."]}, "run_times": {"relaxation_and_ground_state": ["The learned potential PET-MAD, first guess at the structure, which DFT may not use (8 atoms): 8 s on 4 vCPUs (Intel Xeon).", "Our DFT code, r²SCAN single point, 4 runs (8 atoms): from 3 s (484 k-points, light settings) to 7 s (484 k-points, spin-polarised, light settings) on 4 vCPUs, summing to 21 s.", "Our DFT code, r²SCAN relaxation (8 atoms, 676 k-points, 6 steps): 6 s on 4 vCPUs (Intel Xeon 6975P-C).", "Our DFT code, r²SCAN single point with band energies (8 atoms, 9×9×9 k-mesh, bands at 319 k-points): 14 s on 4 vCPUs (AMD EPYC 9R45).", "Our DFT code, r²SCAN single point with density of states (8 atoms, 7×7×7 k-mesh, 14×14×14 k-mesh for the density of states): 7 s on 4 vCPUs (Intel Xeon 6975P-C).", "Our DFT code, r²SCAN+SOC single point with density of states (8 atoms, 7×7×7 k-mesh, 14×14×14 k-mesh for the density of states): 21 s on 4 vCPUs (Intel Xeon Platinum 8488C).", "Together these used 5.1 vCPU-minutes."]}}